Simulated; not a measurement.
{"material": "amorphous Si₂₀Ge₁₄Se₅₀S₁₆", "nominal_atomic_percent": {"Ge": 14.0, "S": 16.0, "Se": 50.0, "Si": 20.0}, "how_its_cells_were_made": "A learned potential (a NEP) cooled 6 melts of about 100 atoms (starting temperature 1200 K) at 0.7 K/ps, under 0.3 GPa, and another, PET-MAD, annealed them. VASP, in r²SCAN+rVV10 without spin, then relaxed each glass's atoms and volume at 0 K. The melts were cooled under a load, which was chosen to bring six trial glasses near their measured densities. So fast a quench leaves more disorder than a real glass has, and the composition may really crystallise or unmix.", "cell": "Number 4 of 6. One cell's values scatter about the glass's.", "atoms_in_the_cell": {"Ge": 14, "S": 16, "Se": 50, "Si": 20}, "structure": {"method": "A learned potential's quench, last relaxed in r²SCAN+rVV10 by our DFT code.", "cubic_cell_side_angstrom": 14.415, "positions_angstrom": {"Ge": [[8.13, 9.48, 6.67], [9.12, 0.49, 8.06], [7.92, 6.57, 10.98], [6.41, 0.28, 9.8], [12.66, 2.95, 1.04], [0.85, 12.3, 12.1], [8.84, 3.54, 6.38], [11.02, 8.79, 0.62], [2.45, 3.89, 6.46], [13.45, 3.5, 11.71], [14.08, 12.14, 9.91], [2.09, 6.71, 2.47], [0.29, 6.33, 5.45], [2.25, 8.42, 10.63]], "S": [[1.13, 3.2, 12.38], [3.0, 11.7, 11.99], [0.43, 6.86, 7.63], [10.9, 6.78, 1.52], [9.5, 5.86, 9.5], [6.94, 11.13, 7.68], [2.38, 0.49, 10.47], [7.5, 2.52, 13.34], [11.13, 1.31, 0.88], [10.23, 2.36, 7.73], [9.12, 9.97, 0.96], [5.71, 2.45, 2.09], [13.51, 13.29, 1.89], [3.94, 3.16, 13.61], [1.97, 7.52, 4.53], [5.06, 12.95, 9.85]], "Se": [[5.78, 5.77, 10.56], [6.46, 12.99, 4.52], [6.92, 3.96, 7.67], [0.58, 10.36, 8.63], [8.48, 9.85, 4.35], [13.18, 1.31, 10.83], [7.45, 8.87, 11.03], [3.88, 5.72, 6.93], [2.8, 12.14, 6.32], [10.25, 8.87, 7.51], [13.94, 11.72, 5.09], [12.74, 7.33, 4.58], [6.45, 5.34, 4.22], [10.11, 5.51, 6.02], [12.18, 4.3, 13.57], [8.71, 14.31, 10.33], [0.65, 4.1, 4.86], [12.54, 1.01, 4.26], [0.08, 6.78, 1.14], [5.93, 5.81, 0.31], [8.91, 4.16, 1.65], [3.94, 8.33, 12.49], [2.31, 5.86, 10.53], [1.89, 0.17, 3.9], [9.92, 13.02, 2.74], [8.45, 2.13, 4.48], [1.99, 11.06, 2.52], [9.77, 13.2, 6.55], [0.46, 2.2, 1.38], [7.0, 7.5, 7.25], [4.12, 2.43, 5.6], [11.05, 12.5, 13.64], [5.45, 2.36, 10.4], [1.2, 3.13, 8.32], [14.1, 13.77, 8.18], [4.75, 9.53, 4.85], [12.41, 10.21, 1.87], [14.32, 10.42, 13.12], [13.04, 5.13, 10.05], [9.1, 5.84, 12.94], [11.82, 11.59, 10.4], [5.16, 14.27, 13.17], [12.22, 4.18, 3.06], [6.76, 0.5, 7.35], [4.14, 8.91, 9.01], [3.64, 8.11, 1.38], [5.76, 10.88, 1.76], [3.02, 4.48, 2.48], [11.31, 8.69, 12.69], [0.71, 14.15, 13.56]], "Si": [[12.74, 6.33, 2.52], [0.63, 12.0, 7.07], [7.51, 12.79, 6.51], [5.28, 8.07, 10.73], [5.39, 4.3, 5.99], [3.78, 13.59, 11.45], [11.73, 14.37, 2.4], [4.71, 4.04, 1.01], [9.15, 6.84, 7.66], [3.93, 9.89, 2.75], [12.15, 10.82, 12.53], [6.43, 10.76, 3.92], [5.52, 2.07, 12.7], [1.6, 12.34, 4.39], [7.27, 3.55, 3.09], [0.84, 1.16, 11.82], [7.7, 4.52, 14.15], [14.34, 0.57, 2.89], [0.73, 5.25, 9.09], [10.61, 11.48, 1.22]]}}, "density": {"method": "The volume that VASP's r²SCAN+rVV10 gave after the learned potential's quench.", "known_error": "It was about 4% under the measured density in 32 chalcogenide glasses and films.", "g_per_cm3": 3.35}, "thermal_conductivity": {"method": "Calculated by the harmonic theory of Allen and Feldman, in r²SCAN+rVV10 without spin, by our plane-wave PAW DFT code. That relaxed the cell's atoms again at its volume, to 0.003 eV/Å, and found its force constants by perturbation theory, at 300 eV and Γ. They were interpolated to 4×4×4 wavevectors, with the long-ranged forces of the Born charges. A mode's diffusivity sums its couplings to the others by the heat flux, and we gave that sum's delta function a Gaussian's standard deviation of 0.55 meV, which is four spacings of the lower half of the modes. The modes have Bose–Einstein statistics, and the structure is frozen at every temperature. Anharmonicity, the long free paths of sound waves, any electrons' heat and a film's interfaces are left out.", "known_error": "It usually reads low, and it failed its check on changes. For about 35 chalcogenide glasses and films at room temperature, it gave a median of about 0.75 of the measured value, and 0.6 to 1.15 for eight in ten. Most bulk selenides read about 0.7, as did Ge₂Sb₂Te₅, the best-measured film, while one laboratory's films and two Te-rich glasses mostly read high. It followed the changes among bulk Ge–Ga–Se glasses, but among like tellurides it did worse than assuming none. Other temperatures are unchecked, and many such glasses soften or crystallise below 600 K.", "cautions": ["Some of these results are doubtful; see the notes after them."], "at_300_k_w_per_m_k": 0.14, "along_x_y_and_z_at_300_k_w_per_m_k": [0.0929, 0.151, 0.177], "by_temperature_w_per_m_k": {"100 K": 0.118, "150 K": 0.129, "200 K": 0.135, "250 K": 0.138, "300 K": 0.14, "400 K": 0.143, "500 K": 0.144, "600 K": 0.145}, "notes_on_the_results": {"cautions": ["In this cell, halving or doubling the Gaussian changes the value at 300 K by 10%."]}}, "dielectric_response": {"method": "Perturbation theory in r²SCAN+rVV10 by our DFT code, on one shifted k-point, with the ions' part from the harmonic modes at Γ. One soft mode can dominate that part in a cell.", "known_error": "These weren't checked against measurements, and defect levels in a quenched cell's gap can inflate them. In 99 chalcogenide cells the electronic constant was a median 6% above that of a method in VASP, and the static one 9%. In this cell, the program warned that the k-points may be too few for this response.", "electronic_dielectric_constant": 4.86, "static_dielectric_constant": 6.41, "mean_born_charges_e": {"Ge": 2.21, "S": -1.39, "Se": -1.09, "Si": 2.29}}, "run_times": ["r²SCAN+rVV10 relaxation, perturbation theory with a field and Allen–Feldman sums in our DFT code (100 atoms): 682 s on 16 vCPUs (AMD EPYC)."]}